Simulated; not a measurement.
{"formula": "Sr4Te3Se", "space_group": "P2/c", "property": "infrared spectrum", "method": {"name": "r²SCAN+rVV10, from the harmonic vibrations at Γ and the Born charges, with the response to a field in r²SCAN", "program": "dft", "known_error": "In our tests of r²SCAN on 200 measured infrared and Raman lines of 41 crystals, half of the frequencies were within 1.6% and nine in ten within 7%, soft ones worst, but no intensity was compared with a measurement."}, "notes": ["By symmetry, the optical modes are 10Ag + 14Bg, seen in Raman spectra alone; and 9Au + 12Bu, seen in infrared spectra alone.", "Only a few kinds of bond are examined in naming a mode's motion, so it may also stretch others.", "The lines are at their harmonic, transverse frequencies. Stability away from Γ wasn't calculated. Intensities are areas, averaged over directions and for a mole of the formula as it's written. A relative one has the largest as 100, and is null where symmetry forbids the line. Brackets give the direction of the field that is absorbed. Only the main shares of the kinetic energy are given.", "The values leave out spin–orbit coupling.", "The remaining notes are on the crystal's structure and ground state.", "The gap in r²SCAN+rVV10 is typically 20 to 30% too narrow, by our tests.", "With spin–orbit coupling a gap in r²SCAN+rVV10 is usually too narrow, so it needn't be nearer the real one than the gap without."], "values": {"infrared_active_lines": 21, "strongest_line_cm-1": 120, "its_intensity_km_per_mol": 241, "total_intensity_km_per_mol": 1340, "highest_polar_longitudinal_frequency_cm-1": 178, "lines": [{"frequency_cm-1": 53, "symmetry": "Bg", "relative_intensity": null, "raman_active": true, "kinetic_energy": "Te 55%, Sr 41%"}, {"frequency_cm-1": 53, "symmetry": "Ag", "relative_intensity": null, "raman_active": true, "kinetic_energy": "Te 55%, Sr 40%"}, {"frequency_cm-1": 59, "symmetry": "Bg", "relative_intensity": null, "raman_active": true, "kinetic_energy": "Te 55%, Sr 41%"}, {"frequency_cm-1": 59, "symmetry": "Bu (⊥ b)", "relative_intensity": 0, "raman_active": false, "kinetic_energy": "Te 52%, Sr 42%"}, {"frequency_cm-1": 70, "symmetry": "Au (∥ b)", "relative_intensity": 0, "raman_active": false, "kinetic_energy": "Te 55%, Sr 42%"}, {"frequency_cm-1": 70, "symmetry": "Bu (⊥ b)", "relative_intensity": 0, "raman_active": false, "kinetic_energy": "Te 57%, Sr 41%"}, {"frequency_cm-1": 71, "symmetry": "Bg", "relative_intensity": null, "raman_active": true, "kinetic_energy": "Te 55%, Sr 41%"}, {"frequency_cm-1": 71, "symmetry": "Ag", "relative_intensity": null, "raman_active": true, "kinetic_energy": "Te 55%, Sr 41%"}, {"frequency_cm-1": 79, "symmetry": "Bg", "relative_intensity": null, "raman_active": true, "kinetic_energy": "Te 67%, Sr 32%"}, {"frequency_cm-1": 85, "symmetry": "Bg", "relative_intensity": null, "raman_active": true, "kinetic_energy": "Sr 87%"}, {"frequency_cm-1": 85, "symmetry": "Bu (⊥ b)", "relative_intensity": 0, "raman_active": false, "kinetic_energy": "Sr 93%"}, {"frequency_cm-1": 93, "symmetry": "Bu (⊥ b)", "relative_intensity": 6, "raman_active": false, "kinetic_energy": "Te 56%, Se 29%, Sr 16%"}, {"frequency_cm-1": 93, "symmetry": "Ag", "relative_intensity": null, "raman_active": true, "kinetic_energy": "Sr 92%"}, {"frequency_cm-1": 93, "symmetry": "Au (∥ b)", "relative_intensity": 0, "raman_active": false, "kinetic_energy": "Sr 96%"}, {"frequency_cm-1": 94, "symmetry": "Bu (⊥ b)", "relative_intensity": 5, "raman_active": false, "kinetic_energy": "Te 80%"}, {"frequency_cm-1": 94, "symmetry": "Au (∥ b)", "relative_intensity": 2, "raman_active": false, "kinetic_energy": "Te 72%, Se 19%"}, {"frequency_cm-1": 95, "symmetry": "Bg", "relative_intensity": null, "raman_active": true, "kinetic_energy": "Te 86%"}, {"frequency_cm-1": 95, "symmetry": "Ag", "relative_intensity": null, "raman_active": true, "kinetic_energy": "Te 65%, Se 21%"}, {"frequency_cm-1": 96, "symmetry": "Bg", "relative_intensity": null, "raman_active": true, "kinetic_energy": "Te 41%, Se 35%, Sr 25%"}, {"frequency_cm-1": 101, "symmetry": "Bu (⊥ b)", "relative_intensity": 14, "raman_active": false, "kinetic_energy": "Te 88%"}, {"frequency_cm-1": 105, "symmetry": "Bg", "relative_intensity": null, "raman_active": true, "kinetic_energy": "Te 63%, Se 21%, Sr 16%"}, {"frequency_cm-1": 108, "symmetry": "Bu (⊥ b)", "relative_intensity": 6, "raman_active": false, "kinetic_energy": "Sr 97%", "motion": "stretches Sr–Te"}, {"frequency_cm-1": 109, "symmetry": "Au (∥ b)", "relative_intensity": 10, "raman_active": false, "kinetic_energy": "Te 70%, Sr 21%"}, {"frequency_cm-1": 109, "symmetry": "Bg", "relative_intensity": null, "raman_active": true, "kinetic_energy": "Sr 96%", "motion": "stretches Sr–Te"}, {"frequency_cm-1": 109, "symmetry": "Ag", "relative_intensity": null, "raman_active": true, "kinetic_energy": "Te 60%, Sr 27%"}, {"frequency_cm-1": 114, "symmetry": "Bu (⊥ b)", "relative_intensity": 38, "raman_active": false, "kinetic_energy": "Te 71%, Sr 29%", "motion": "stretches Sr–Te"}, {"frequency_cm-1": 117, "symmetry": "Au (∥ b)", "relative_intensity": 35, "raman_active": false, "kinetic_energy": "Sr 83%"}, {"frequency_cm-1": 117, "symmetry": "Bg", "relative_intensity": null, "raman_active": true, "kinetic_energy": "Te 63%, Sr 36%", "motion": "stretches Sr–Te"}, {"frequency_cm-1": 117, "symmetry": "Ag", "relative_intensity": null, "raman_active": true, "kinetic_energy": "Sr 99%", "motion": "stretches Sr–Te"}, {"frequency_cm-1": 118, "symmetry": "Au (∥ b)", "relative_intensity": 70, "raman_active": false, "kinetic_energy": "Sr 64%, Se 32%", "motion": "stretches Sr–Se and Sr–Te"}, {"frequency_cm-1": 120, "symmetry": "Bu (⊥ b)", "relative_intensity": 100, "raman_active": false, "kinetic_energy": "Se 55%, Sr 37%", "motion": "stretches Sr–Se"}, {"frequency_cm-1": 121, "symmetry": "Ag", "relative_intensity": null, "raman_active": true, "kinetic_energy": "Se 46%, Sr 43%", "motion": "stretches Sr–Se"}, {"frequency_cm-1": 121, "symmetry": "Bg", "relative_intensity": null, "raman_active": true, "kinetic_energy": "Se 51%, Sr 35%", "motion": "stretches Sr–Se"}, {"frequency_cm-1": 124, "symmetry": "Bu (⊥ b)", "relative_intensity": 73, "raman_active": false, "kinetic_energy": "Se 71%, Sr 20%", "motion": "stretches Sr–Se"}, {"frequency_cm-1": 127, "symmetry": "Bg", "relative_intensity": null, "raman_active": true, "kinetic_energy": "Se 69%, Sr 23%", "motion": "stretches Sr–Se"}, {"frequency_cm-1": 139, "symmetry": "Au (∥ b)", "relative_intensity": 35, "raman_active": false, "kinetic_energy": "Sr 64%, Te 32%", "motion": "stretches Sr–Te"}, {"frequency_cm-1": 139, "symmetry": "Bu (⊥ b)", "relative_intensity": 68, "raman_active": false, "kinetic_energy": "Sr 59%, Te 41%", "motion": "stretches Sr–Te"}, {"frequency_cm-1": 140, "symmetry": "Ag", "relative_intensity": null, "raman_active": true, "kinetic_energy": "Sr 66%, Te 33%", "motion": "stretches Sr–Te"}, {"frequency_cm-1": 141, "symmetry": "Bu (⊥ b)", "relative_intensity": 61, "raman_active": false, "kinetic_energy": "Sr 62%, Te 38%", "motion": "stretches Sr–Te"}, {"frequency_cm-1": 141, "symmetry": "Bg", "relative_intensity": null, "raman_active": true, "kinetic_energy": "Sr 61%, Te 39%", "motion": "stretches Sr–Te"}, {"frequency_cm-1": 141, "symmetry": "Ag", "relative_intensity": null, "raman_active": true, "kinetic_energy": "Sr 79%", "motion": "stretches Sr–Te"}, {"frequency_cm-1": 142, "symmetry": "Au (∥ b)", "relative_intensity": 31, "raman_active": false, "kinetic_energy": "Sr 79%"}, {"frequency_cm-1": 143, "symmetry": "Bg", "relative_intensity": null, "raman_active": true, "kinetic_energy": "Sr 60%, Te 40%", "motion": "stretches Sr–Te"}, {"frequency_cm-1": 157, "symmetry": "Ag", "relative_intensity": null, "raman_active": true, "kinetic_energy": "Sr 99%", "motion": "stretches Sr–Te"}, {"frequency_cm-1": 157, "symmetry": "Au (∥ b)", "relative_intensity": 1, "raman_active": false, "kinetic_energy": "Sr 99%", "motion": "stretches Sr–Te"}]}, "structure": {"cell": {"a": 8.043, "b": 9.288, "c": 8.033, "beta": 109.49}, "sites": [["Sr", "4g", 0.2538, 0.132, 0.0073], ["Sr", "4g", 0.2621, 0.3814, 0.4977], ["Te", "2e", 0, 0.1258, 0.25], ["Te", "2e", 0, 0.624, 0.25], ["Te", "2f", 0.5, 0.8739, 0.25], ["Se", "2f", 0.5, 0.3772, 0.25]], "relaxed_in": "r²SCAN+rVV10", "starting_structure": "a calculated one from the Alexandria database"}, "ground_state": {"method": "r²SCAN+rVV10", "program": "dft", "energy_above_hull_meV_per_atom": 16, "magnetic_order": "none"}, "notes_on_the_results": {"notes": ["The Born charges, as means over directions and each element's atoms, are 2.36 for Sr, −2.31 for Te and −2.50 for Se."]}, "run_times": {"this_property": ["r²SCAN+rVV10 finite-difference Γ-point phonons with their ground state (16 atoms, 36 k-points): 2.6 min on 16 vCPUs (AMD EPYC).", "r²SCAN DFPT permittivity and Born charges with their ground state (16 atoms, 36 k-points, further k-points of its own for the field's response): 75 s on 16 vCPUs (AMD EPYC).", "Together these used 62 vCPU-minutes."]}}